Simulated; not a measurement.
{"title": "H* + H* → H₂(g), at neighbouring atoms of two dimers in one row (Si–H and Si–H) on Si(001)-2×1, with one P atom in the nearest like top site that isn't bonded to the site", "sort": "recombinative desorption", "process": "epitaxy on Si from the vapour, or its doping, pretreatment or contamination", "equation": "H* + H* → H₂(g)", "surface": "Si(001)-2×1, with one P atom in the nearest like top site that isn't bonded to the site: rows of dimers, eight to a cell. It is clean but for the reacting site. The site is neighbouring atoms of two dimers in one row (Si and Si), which each bear H. In the equation, * marks a group on the surface.", "series": [{"series": "recombinative desorption, as a guest atom changes (reaction: H* + H* → H₂(g); crystal: Si; face: (001)-2×1; cover of the other sites: none; at neighbouring atoms of two dimers in one row (Si–H and Si–H))", "what_changes": "a guest atom", "here": "with one P atom in the nearest like top site that isn't bonded to the site"}, {"series": "recombinative desorption, as the site changes (reaction: H* + H* → H₂(g); crystal: Si; face: (001)-2×1; cover of the other sites: none; a guest atom: with one P atom in the nearest like top site that isn't bonded to the site)", "what_changes": "the site", "here": "at neighbouring atoms of two dimers in one row (Si–H and Si–H)"}, {"series": "recombinative desorption, as the reaction changes (crystal: Si; face: (001)-2×1; cover of the other sites: none; site: neighbouring atoms of two dimers in one row; a guest atom: with one P atom in the nearest like top site that isn't bonded to the site)", "what_changes": "the reaction", "here": "H* + H* → H₂(g), at neighbouring atoms of two dimers in one row (Si–H and Si–H)"}, {"series": "recombinative desorption, as the cover of the other sites changes (reaction: H* + H* → H₂(g); crystal: Si; face: (001)-2×1; a guest atom: with one P atom in the nearest like top site that isn't bonded to the site; at neighbouring atoms of two dimers in one row (Si–H and Si–H))", "what_changes": "the cover of the other sites", "here": "none"}], "method": {"slab": "The slab has 7 atomic layers, and was built at the bulk's r²SCAN+rVV10 lattice constants. Its lowest two layers are held, as is the underside's ending of H. The top's reconstruction and cover were chosen, and weren't tested against others. For this record DFT relaxed all but the 64 held atoms of the slab's 146 (Si₁₁₁PH₃₄), in a periodic cell of 15.37 by 15.37 Å at 90° (2.36 nm²) that is 22.5 Å high.", "dft": "Plane-wave PAW DFT in our DFT code, with a cutoff of 510 eV (around which the plane waves fade out), the single k-point (0.25, 0.25), Gaussian smearing of 0.02 eV and a dipole correction. Each gas is one molecule in a box, at the same cutoff. Structures were converged on r²SCAN+rVV10's own forces, to 0.03 eV/Å unless a doubt says otherwise, by our optimiser, in which a learned potential only chooses the next point. Each energy is then a single point with a search for lower electronic states, magnetic ones included. The values in HSE06-D3(BJ), rev-vdW-DF2 and RPBE are such single points on r²SCAN+rVV10's structures, and not those methods' own minima or saddles. RPBE has no dispersion term, so can put a state that dispersion binds, as it does a large adsorbed molecule, far too high.", "search": "Paths were searched with the potential PET-MAD (PET-MAD-S 1.6, learned from r²SCAN without spin), with D3(BJ) added. From 1 choice of reacting atoms it relaxed 96 poses with the bonds half made, tried to climb from 2 of them to saddles, and drove the bonds from 10 other starts, and found 12 paths, repeats included. One of the lowest paths was then tried in DFT. Each saddle has a negative curvature in DFT, and was followed down on both sides. A lower path, or another reaction altogether, may exist.", "zero_point_terms": "They are harmonic, from the vibrations of 9 atoms at and around the reacting bonds, with all the others held. Each is for r²SCAN+rVV10's own states, and needn't suit a method whose value is between others."}, "known_errors": ["This sort of step missed our check against measurements. Against 6 measured barriers to the desorption of H₂ from Si, Ge and diamond, and of HCl and HBr from Ge, with zero-point terms added and the lowest of our mechanisms for each, r²SCAN+rVV10 was off by 0.33 eV on average (15% of their mean size), and too high in 4. On the same structures the error was 0.34 eV (15%) in HSE06-D3(BJ), 0.43 eV (19%) in rev-vdW-DF2, 0.49 eV (21%) in RPBE. Of 8 differences over 0.3 eV between those cases, r²SCAN+rVV10 had the right sign in 8, and was off by 0.63 eV (39%) on average. Most of the references rest on desorption peaks with an assumed prefactor, and are uncertain by about 15%. The largest misses, on diamond, are each for one mechanism. ", "In 94 random steps of this kind, a second search with two to four times the tries found a path more than 0.1 eV lower, or one with no barrier, in 6, where barriers averaged 1.0 eV. Six slower ones hadn't ended, and neither search can find a mechanism that wasn't among its routes.", "On our structures, mostly of non-metals, VASP's single points repeated 133 of r²SCAN+rVV10's barriers to 0.008 eV on average (1% of their mean size), and 159 reaction energies to 0.012 eV (1%). A finer k-mesh moved such values by under 0.01 eV on average (under 1%), and by 0.17 eV at most.", "Energies are electronic ones, extrapolated to no smearing, with no zero-point, thermal or entropy terms and no spin–orbit coupling. They hold for this slab and coverage, and the slab's size wasn't varied for this case."], "doubts": ["Some of these results are doubtful; see the notes after them."], "reacting_bonds": {"site_and_mechanism": "the two groups join and leave", "bonds_to_form": ["H145–H146"], "bonds_to_break": ["Si11–H145", "Si15–H146"]}, "outcome": "One saddle was found on the path.", "values": [{"quantity": "barrier", "definition": "The energy of the saddle less that of the surface before the step.", "eV": {"r²SCAN+rVV10": 2.28, "HSE06-D3(BJ)": 2.25, "rev-vdW-DF2": 2.03, "RPBE": 2.09}, "agreement": "The slab's 3 methods with dispersion span 0.25 eV, or 11% of r²SCAN+rVV10's value.", "zero_point_term_to_add_eV": {"r²SCAN+rVV10": -0.1}}, {"quantity": "reverse barrier", "definition": "The energy of the saddle less that of the path's end.", "eV": {"r²SCAN+rVV10": 0.15, "HSE06-D3(BJ)": 0.16, "rev-vdW-DF2": 0.07, "RPBE": 0.17}, "agreement": "The slab's 3 methods with dispersion span 0.09 eV, or 60% of r²SCAN+rVV10's value.", "zero_point_term_to_add_eV": {"r²SCAN+rVV10": 0.03}}, {"quantity": "reaction energy", "definition": "The energy of the products apart less that of the surface before the step. It's negative where the step releases energy. The surface after is the lowest of 3 relaxed forms.", "eV": {"r²SCAN+rVV10": 2.03, "HSE06-D3(BJ)": 1.94, "rev-vdW-DF2": 1.6, "RPBE": 1.47}, "agreement": "The slab's 3 methods with dispersion agree on the sign, and span 0.43 eV, or 21% of r²SCAN+rVV10's value. RPBE, without dispersion, has the same sign as r²SCAN+rVV10.", "zero_point_term_to_add_eV": {"r²SCAN+rVV10": -0.16}}, {"quantity": "reaction energy before anything leaves", "definition": "The energy of the path's end less that of the surface before the step.", "eV": {"r²SCAN+rVV10": 2.13, "HSE06-D3(BJ)": 2.1, "rev-vdW-DF2": 1.96}, "zero_point_term_to_add_eV": {"r²SCAN+rVV10": -0.13}}, {"quantity": "desorption energy of what leaves", "definition": "The energy of the products apart less that of the path's end. It includes the surface's relaxation afterwards, and no barrier to it was searched for.", "eV": {"r²SCAN+rVV10": -0.1, "HSE06-D3(BJ)": -0.15}, "zero_point_term_to_add_eV": {"r²SCAN+rVV10": -0.04}}], "rate_constants": {"about": "log₁₀ of rates in s⁻¹ over one saddle at one site, by harmonic transition-state theory. Each takes its method's energies, and r²SCAN+rVV10's quantum vibrations of the atoms that the zero-point terms cover, with those under 50 cm⁻¹ raised to that. The spread is that of the methods with dispersion. It isn't the whole error, since tunnelling, other paths, anharmonic motion and the other atoms' entropy are left out. None is given where a barrier is too low for the theory, or from a molecule that the method binds by under 3kT. They haven't been checked against measurements, and aren't rates of growth or etching.", "tables": [{"of": "From the surface before the step over the saddle.", "rates": [{"celsius": 400, "log10_per_second": {"r²SCAN+rVV10": -2.8, "HSE06-D3(BJ)": -2.6, "rev-vdW-DF2": -0.9, "RPBE": -1.3}, "spread_in_decades": 1.9}, {"celsius": 600, "log10_per_second": {"r²SCAN+rVV10": 1.1, "HSE06-D3(BJ)": 1.2, "rev-vdW-DF2": 2.5, "RPBE": 2.2}, "spread_in_decades": 1.4}, {"celsius": 800, "log10_per_second": {"r²SCAN+rVV10": 3.5, "HSE06-D3(BJ)": 3.6, "rev-vdW-DF2": 4.7, "RPBE": 4.4}, "spread_in_decades": 1.2}, {"celsius": 1000, "log10_per_second": {"r²SCAN+rVV10": 5.2, "HSE06-D3(BJ)": 5.3, "rev-vdW-DF2": 6.2, "RPBE": 6.0}, "spread_in_decades": 1.0}]}]}, "notes": ["HSE06-D3(BJ)'s values are less sure, since the program warned of the surface before the step, the saddle, the path's end and the surface after the step (dispersion reference change).", "rev-vdW-DF2's values are less sure, since the program warned of the saddle (changed order)."], "states": {"about": "All of these are r²SCAN+rVV10's, unless a key names another method. An atom's number is its place in the cell, and a bonded neighbour is any atom within about 1.3 times the sum of the covalent radii, which at a saddle can be a mere contact. Energies count from the surface before the step, with any arriving gas far away. An imaginary wavenumber is from DFT's curvature along a direction that the optimiser's model gave, so its size is a lower limit. Stiff vibrations are the harmonic ones above 1300 cm⁻¹, of the atoms around the reacting bonds alone. Bader's charges are left out where their basins were doubtful, and on a slab with covalent bonds between like atoms, where their signs can mislead. Löwdin's are on another scale, and are too positive by the electrons that their orbitals miss, as their mean shows. Atoms' moments are Hirshfeld's. A slab's gap and edges are those of the whole thin slab at its k-points, surface states and underside included, so they aren't the material's own. Those points omit Γ, so they can overstate even the slab's gap, and serve only to compare states. Where a molecule has no bound empty level, its LUMO is a state of its box. The dipole is the whole cell's, and is positive where its positive end is on top.", "in_order": [{"state": "the surface before the step", "is": "a minimum", "energy_eV": 0.0, "lengths_Å": {"H145–H146": 3.89, "Si11–H145": 1.49, "Si15–H146": 1.49}, "stiff_vibrations_per_cm": [2166, 2168], "bonded_neighbours_Å": {"Si11": "H145 1.49, Si27 2.37, Si23 2.37, Si12 2.40", "Si15": "H146 1.49, Si27 2.37, Si31 2.37, Si16 2.40", "H145": "Si11 1.49", "H146": "Si15 1.49"}, "loewdin_charges_e": {"Si11": 0.16, "Si15": 0.17, "H145": -0.04, "H146": -0.04, "mean of all atoms": 0.04}, "moments_muB": {"cell": 1.0, "Si16": 0.56, "Si8": 0.54, "Si12": -0.54}, "gap_eV": {"r²SCAN+rVV10": 0.61, "HSE06-D3(BJ)": 0.96}, "band_edges_from_the_vacuum_eV": {"r²SCAN+rVV10": {"highest_filled": -5.25, "lowest_empty": -4.64}, "HSE06-D3(BJ)": {"highest_filled": -5.4, "lowest_empty": -4.43}}, "dipole_e_Å": -0.23}, {"state": "the path's start", "is": "a minimum", "energy_eV": 0.0, "lengths_Å": {"H145–H146": 3.89, "Si11–H145": 1.49, "Si15–H146": 1.49}}, {"state": "the saddle", "is": "a saddle", "energy_eV": 2.28, "lengths_Å": {"H145–H146": 0.82, "Si11–H145": 2.19, "Si15–H146": 2.19}, "angles_deg": {"Si11–H145–H146": 133, "Si15–H146–H145": 132}, "imaginary_wavenumber_per_cm": 338, "stiff_vibrations_per_cm": [2848], "bonded_neighbours_Å": {"Si11": "Si27 2.34, Si12 2.37, Si23 2.39", "Si15": "Si27 2.34, Si16 2.37, Si31 2.38", "H145": "H146 0.82", "H146": "H145 0.82"}, "loewdin_charges_e": {"Si11": 0.01, "Si15": 0.05, "H145": 0.02, "H146": 0.01, "mean of all atoms": 0.04}, "moments_muB": {"cell": 1.0, "Si8": 0.54, "Si16": 0.53, "Si12": -0.5, "Si11": 0.18}, "gap_eV": {"r²SCAN+rVV10": 0.58, "HSE06-D3(BJ)": 0.91}, "dipole_e_Å": -0.25}, {"state": "the path's end", "is": "a minimum", "energy_eV": 2.13, "lengths_Å": {"H145–H146": 0.74, "Si11–H145": 3.51, "Si15–H146": 3.41}, "stiff_vibrations_per_cm": [4377], "bonded_neighbours_Å": {"Si11": "Si12 2.32, Si27 2.34, Si23 2.35", "Si15": "Si16 2.32, Si27 2.34, Si31 2.35", "H145": "H146 0.74", "H146": "H145 0.74"}, "loewdin_charges_e": {"Si11": 0.02, "Si15": 0.04, "H145": 0.04, "H146": 0.04, "mean of all atoms": 0.04}, "moments_muB": {"cell": 1.0, "Si8": 0.54, "Si11": 0.46, "Si16": 0.46, "Si15": -0.45}, "gap_eV": {"r²SCAN+rVV10": 0.53, "HSE06-D3(BJ)": 0.88}, "dipole_e_Å": -0.25}, {"state": "the surface after the step", "is": "a minimum", "bonded_neighbours_Å": {"Si11": "Si12 2.31, Si27 2.39, Si23 2.40", "Si15": "Si16 2.34, Si31 2.34, Si27 2.34"}, "loewdin_charges_e": {"Si11": -0.13, "Si15": 0.24, "mean of all atoms": 0.04}, "moments_muB": {"cell": 1.0, "Si8": 0.55}, "gap_eV": {"r²SCAN+rVV10": 0.59, "HSE06-D3(BJ)": 0.95}, "band_edges_from_the_vacuum_eV": {"r²SCAN+rVV10": {"highest_filled": -5.33, "lowest_empty": -4.73}, "HSE06-D3(BJ)": {"highest_filled": -5.48, "lowest_empty": -4.53}}, "dipole_e_Å": -0.34}, {"state": "the leaving gas", "is": "a molecule of H₂", "lengths_Å": {"H145–H146": 0.74}, "stiff_vibrations_per_cm": [4429], "bonded_neighbours_Å": {"H145": "H146 0.74", "H146": "H145 0.74"}, "loewdin_charges_e": {"H145": 0.04, "H146": 0.04, "mean of all atoms": 0.04}, "homo_lumo_gap_eV": {"r²SCAN+rVV10": 10.91, "HSE06-D3(BJ)": 11.49}}]}, "structures": {"about": "Positions in Å of the reacting groups and the atoms that hold them, with the vacuum along +z. The slab is periodic in its plane, so two bonded atoms may be printed a cell apart. The minima and saddles are r²SCAN+rVV10's.", "the path's start": "Si11 8.37 7.64 14.98; Si12 10.77 7.69 14.93; Si15 8.35 11.54 15.00; Si16 10.75 11.52 14.95; Si23 7.82 5.68 13.75; Si27 7.77 9.59 13.78; Si31 7.79 13.52 13.81; H145 7.84 7.63 16.37; H146 7.85 11.52 16.40", "the saddle": "Si11 8.38 7.70 14.96; Si12 10.74 7.70 14.89; Si15 8.38 11.47 14.92; Si16 10.74 11.51 14.92; Si23 7.82 5.69 13.79; Si27 7.77 9.57 13.69; Si31 7.78 13.51 13.85; H145 8.13 9.20 16.54; H146 8.14 10.02 16.54", "the path's end": "Si11 8.42 7.62 14.87; Si12 10.74 7.67 14.88; Si15 8.41 11.57 14.87; Si16 10.73 11.54 14.92; Si23 7.83 5.64 13.74; Si27 7.76 9.59 13.80; Si31 7.79 13.57 13.80; H145 7.72 9.32 17.86; H146 7.71 10.07 17.85"}, "notes_on_the_results": {"doubts": ["In at least one state a bare dimer is flat, with opposed spins, where the clean face's are buckled. ", "The products apart lie below the path's end, so the surface or the molecule has rearranged, and the desorption energy is no plain binding energy."]}, "run_times": ["relaxations with the learned potential PET-MAD and D3(BJ) (146 atoms): 78 s on 8 vCPUs (AMD EPYC).", "r²SCAN+rVV10 relaxation in our DFT code, with the learned potential PET-MAD choosing the steps, 5 runs (144 to 146 atoms): 235 to 341 s each on 16 vCPUs (AMD EPYC).", "r²SCAN+rVV10 single point in our DFT code, with a search for lower electronic states, 8 runs (144 to 146 atoms): 143 to 359 s each on 16 vCPUs (AMD EPYC, Intel Xeon).", "search for the step's paths with the learned potential PET-MAD and D3(BJ) (146 atoms): 982 s on 16 vCPUs (AMD EPYC).", "r²SCAN+rVV10 search for saddles and their ends in our DFT code, with the learned potential PET-MAD choosing the steps (146 atoms): 901 s on 16 vCPUs (AMD EPYC).", "r²SCAN+rVV10 relaxation of a molecule in our DFT code, with the learned potential PET-MAD choosing the steps (2 atoms): 13 s on 8 vCPUs (AMD EPYC).", "r²SCAN+rVV10 single point of a molecule in our DFT code, with a search for lower electronic states (2 atoms): 16 s on 8 vCPUs (AMD EPYC).", "rev-vdW-DF2 single point of a molecule in our DFT code, with a search for lower electronic states (2 atoms): 14 s on 8 vCPUs (Intel Xeon).", "RPBE single point of a molecule in our DFT code, with a search for lower electronic states (2 atoms): 9 s on 8 vCPUs (Intel Xeon).", "HSE06-D3(BJ) single point of a molecule in our DFT code, with a search for lower electronic states (2 atoms): 15 s on 8 vCPUs (Intel Xeon).", "rev-vdW-DF2 single point in our DFT code, with a search for lower electronic states (146 atoms): 201 s on 16 vCPUs (Intel Xeon).", "RPBE single point in our DFT code, with a search for lower electronic states (146 atoms): 115 s on 16 vCPUs (AMD EPYC).", "HSE06-D3(BJ) single point in our DFT code, with a search for lower electronic states (146 atoms): 22 s on one H200.", "rev-vdW-DF2 single points on 3 structures in our DFT code, with a search for lower electronic states (146 atoms): 411 s on 16 vCPUs (AMD EPYC).", "RPBE single points on 3 structures in our DFT code, with a search for lower electronic states (146 atoms): 470 s on 16 vCPUs (AMD EPYC).", "HSE06-D3(BJ) single points on 3 structures in our DFT code, with a search for lower electronic states (146 atoms): 56 s on one H200.", "r²SCAN+rVV10 force constants by finite differences in our DFT code, 4 runs (144 to 146 atoms): 1,098 to 3,743 s each on 16 vCPUs (AMD EPYC, Intel Xeon).", "r²SCAN+rVV10 force constants by finite differences in our DFT code (2 atoms): 40 s on 8 vCPUs (Intel Xeon)."]}